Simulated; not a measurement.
{"series": "Ions by the loss of MeCp from Rh(MeCp)(CO)ₙ, in the gas", "what_changes": "the number of CO ligands, n", "about": "These values are gathered from the members' own records, and the series may have further members that aren't given here. A pair of members is compared in the methods that have both. The methods disagree on it if two put it in opposite orders, each by more than any stated margin, and it's otherwise too close to tell if one is within that margin. Signs are counted likewise. A percentage is null where the mean size is within the margin. Agreement between methods doesn't show that they're right.", "quantities": [{"quantity": "the threshold at 0 K of dissociative attachment, with the electron on what is lost, in eV", "methods_and_checks": ["A threshold is the least energy that an electron has to bring for the parts at rest, with no barrier or resonance calculated, and a negative one means that the step gives out energy. Single points in PySCF, in a triple-zeta basis with diffuse functions (quadruple zeta for CCSD(T)), on ωB97X-D3(BJ) structures, with a shared spin–orbit shift and, unless the value is vertical, zero-point energy. A member may never have been made. Each ion has the lowest form that any start reached. Other isomers weren't searched for, and may lie lower. Thresholds of attachment aren't checked against measurements."], "members": [{"member": "e⁻ + Rh(MeCp) → Rh + MeCp⁻", "note": "The doublet of Rh lies too close to its quartet to be sure of its spin. One determinant may give only part of the spin–orbit lowering of the free Rh, so thresholds that produce it may be too high.", "ωB97M-V": 1.59, "PBE0-D3(BJ)": 1.43, "r²SCAN-D4": 1.52, "B2GP-PLYP-D3(BJ)": 1.49, "CCSD(T)": 1.59}, {"member": "e⁻ + Rh(MeCp)(CO) → Rh(CO) + MeCp⁻", "note": "The triplet of Rh(MeCp)(CO) lies too close to its singlet to be sure of its spin.", "ωB97M-V": 1.23, "PBE0-D3(BJ)": 1.35, "r²SCAN-D4": 1.53, "B2GP-PLYP-D3(BJ)": 1.57}, {"member": "e⁻ + Rh(MeCp)(CO)2 → Rh(CO)2 + MeCp⁻", "ωB97M-V": 2.09, "PBE0-D3(BJ)": 2.1, "r²SCAN-D4": 2.17, "B2GP-PLYP-D3(BJ)": 2.43}], "agreement": {"margin": 0.05, "all methods": {"on_each_member's_sign": {"agree": 3, "disagree": 0}, "on_each_pair's_order": {"agree": 2, "disagree": 1}}, "PBE0-D3(BJ) against ωB97M-V": {"on_each_member's_sign": {"agree": 3, "disagree": 0}, "on_each_pair's_order": {"agree": 3, "disagree": 0}, "mean_difference": -0.01, "mean_absolute_difference_as_percent_of_the_mean_size": 5.9, "mean_absolute_difference_in_changes_between_members_as_percent_of_their_mean_size": 32.6}, "r²SCAN-D4 against ωB97M-V": {"on_each_member's_sign": {"agree": 3, "disagree": 0}, "on_each_pair's_order": {"agree": 2, "disagree": 0, "too_close_to_tell": 1}, "mean_difference": 0.103, "mean_absolute_difference_as_percent_of_the_mean_size": 9.2, "mean_absolute_difference_in_changes_between_members_as_percent_of_their_mean_size": 43.0}, "B2GP-PLYP-D3(BJ) against ωB97M-V": {"on_each_member's_sign": {"agree": 3, "disagree": 0}, "on_each_pair's_order": {"agree": 2, "disagree": 1}, "mean_difference": 0.193, "mean_absolute_difference_as_percent_of_the_mean_size": 15.9, "mean_absolute_difference_in_changes_between_members_as_percent_of_their_mean_size": 51.2}}}, {"quantity": "the threshold at 0 K of dissociative ionisation, in eV", "methods_and_checks": ["A threshold is the least energy that an electron has to bring for the parts at rest, with no barrier or resonance calculated, and a negative one means that the step gives out energy. Single points in PySCF, in a triple-zeta basis with diffuse functions (quadruple zeta for CCSD(T)), on ωB97X-D3(BJ) structures, with a shared spin–orbit shift and, unless the value is vertical, zero-point energy. A member may never have been made. Each ion has the lowest form that any start reached. Other isomers weren't searched for, and may lie lower. The check that follows covers only the members that are marked as within it. On 16 measured thresholds of dissociative ionisation (of halomethanes, three hydrides and three carbonyls), ωB97M-V is off by a mean of 0.25 eV (2.1%), which passes the limit of 3% that was set beforehand, as do its trends."], "members": [{"member": "e⁻ + Rh(MeCp) → Rh⁺ + MeCp + 2 e⁻", "note": "ωB97M-V is 0.38 eV from CCSD(T) for this value, so the main value is unsure. CCSD(T) is unsure, since its triples move it by 0.64 eV for this value. Its own record has more doubts.", "ωB97M-V": 10.3, "PBE0-D3(BJ)": 10.5, "r²SCAN-D4": 10.72, "B2GP-PLYP-D3(BJ)": 10.54, "CCSD(T)": 10.68}, {"member": "e⁻ + Rh(MeCp)(CO) → Rh(CO)⁺ + MeCp + 2 e⁻", "note": "The triplet of Rh(MeCp)(CO) lies too close to its singlet to be sure of its spin.", "ωB97M-V": 10.51, "PBE0-D3(BJ)": 10.69, "r²SCAN-D4": 10.98, "B2GP-PLYP-D3(BJ)": 11.19}, {"member": "e⁻ + Rh(MeCp)(CO)2 → Rh(CO)2⁺ + MeCp + 2 e⁻", "note": "The methods disagree on the spin of Rh(CO)2⁺: the triplet is lower in ωB97M-V, by up to 0.08 eV. The relaxed Rh(CO)2⁺ is taken as the singlet in every method.", "ωB97M-V": 11.35, "PBE0-D3(BJ)": 11.5, "r²SCAN-D4": 11.68, "B2GP-PLYP-D3(BJ)": 12.07}], "agreement": {"margin": 0.05, "all methods": {"on_each_member's_sign": {"agree": 3, "disagree": 0}, "on_each_pair's_order": {"agree": 3, "disagree": 0}}, "PBE0-D3(BJ) against ωB97M-V": {"on_each_member's_sign": {"agree": 3, "disagree": 0}, "on_each_pair's_order": {"agree": 3, "disagree": 0}, "mean_difference": 0.177, "mean_absolute_difference_as_percent_of_the_mean_size": 1.6, "mean_absolute_difference_in_changes_between_members_as_percent_of_their_mean_size": 4.8}, "r²SCAN-D4 against ωB97M-V": {"on_each_member's_sign": {"agree": 3, "disagree": 0}, "on_each_pair's_order": {"agree": 3, "disagree": 0}, "mean_difference": 0.407, "mean_absolute_difference_as_percent_of_the_mean_size": 3.8, "mean_absolute_difference_in_changes_between_members_as_percent_of_their_mean_size": 13.3}, "B2GP-PLYP-D3(BJ) against ωB97M-V": {"on_each_member's_sign": {"agree": 3, "disagree": 0}, "on_each_pair's_order": {"agree": 3, "disagree": 0}, "mean_difference": 0.547, "mean_absolute_difference_as_percent_of_the_mean_size": 5.1, "mean_absolute_difference_in_changes_between_members_as_percent_of_their_mean_size": 45.7}}}, {"quantity": "the threshold at 0 K of dissociative attachment, with the electron on what remains, in eV", "methods_and_checks": ["A threshold is the least energy that an electron has to bring for the parts at rest, with no barrier or resonance calculated, and a negative one means that the step gives out energy. Single points in PySCF, in a triple-zeta basis with diffuse functions (quadruple zeta for CCSD(T)), on ωB97X-D3(BJ) structures, with a shared spin–orbit shift and, unless the value is vertical, zero-point energy. A member may never have been made. Each ion has the lowest form that any start reached. Other isomers weren't searched for, and may lie lower. Thresholds of attachment aren't checked against measurements."], "members": [{"member": "e⁻ + Rh(MeCp) → Rh⁻ + MeCp", "note": "One determinant may give only part of the spin–orbit lowering of the free Rh⁻, so thresholds that produce it may be too high.", "ωB97M-V": 2.19, "PBE0-D3(BJ)": 2.06, "r²SCAN-D4": 2.01, "B2GP-PLYP-D3(BJ)": 2.18, "CCSD(T)": 2.11}, {"member": "e⁻ + Rh(MeCp)(CO) → Rh(CO)⁻ + MeCp", "note": "The triplet of Rh(MeCp)(CO) lies too close to its singlet to be sure of its spin.", "ωB97M-V": 1.98, "PBE0-D3(BJ)": 1.72, "r²SCAN-D4": 1.62, "B2GP-PLYP-D3(BJ)": 1.64}, {"member": "e⁻ + Rh(MeCp)(CO)2 → Rh(CO)2⁻ + MeCp", "ωB97M-V": 1.88, "PBE0-D3(BJ)": 1.63, "r²SCAN-D4": 1.45, "B2GP-PLYP-D3(BJ)": 1.56}], "agreement": {"margin": 0.05, "all methods": {"on_each_member's_sign": {"agree": 3, "disagree": 0}, "on_each_pair's_order": {"agree": 3, "disagree": 0}}, "PBE0-D3(BJ) against ωB97M-V": {"on_each_member's_sign": {"agree": 3, "disagree": 0}, "on_each_pair's_order": {"agree": 3, "disagree": 0}, "mean_difference": -0.213, "mean_absolute_difference_as_percent_of_the_mean_size": 10.6, "mean_absolute_difference_in_changes_between_members_as_percent_of_their_mean_size": 41.9}, "r²SCAN-D4 against ωB97M-V": {"on_each_member's_sign": {"agree": 3, "disagree": 0}, "on_each_pair's_order": {"agree": 3, "disagree": 0}, "mean_difference": -0.323, "mean_absolute_difference_as_percent_of_the_mean_size": 16.0, "mean_absolute_difference_in_changes_between_members_as_percent_of_their_mean_size": 80.6}, "B2GP-PLYP-D3(BJ) against ωB97M-V": {"on_each_member's_sign": {"agree": 3, "disagree": 0}, "on_each_pair's_order": {"agree": 3, "disagree": 0}, "mean_difference": -0.223, "mean_absolute_difference_as_percent_of_the_mean_size": 11.1, "mean_absolute_difference_in_changes_between_members_as_percent_of_their_mean_size": 106.5}}}]}